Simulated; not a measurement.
{"formula": "Ca2ZnSnO5", "space_group": "Cmc2_1", "property": "dielectric response", "method": {"name": "r²SCAN perturbation theory, at 0 K", "program": "dft", "known_error": "In our tests against measurements, in r²SCAN, electronic permittivities of main-group and closed-shell compounds were typically 4% too high (65 crystals), and static ones under 20 were 4% off (85, mostly measured at room temperature)."}, "notes": ["The indices and the reflectance, at normal incidence, hold well below the gap and above the vibrations, and the polarisability is by Clausius and Mossotti's relation. A single permittivity is a mean over directions, and the single index and the reflectance follow from the mean electronic permittivity. The principal indices are listed lowest first, and the birefringence is their spread.", "Tensors have x along a and y in the plane of a and b, and a Born tensor is that of the atom at its site's listed position, with a row for each direction of the field. An element's sites are numbered in the structure's order.", "The listed frequencies are harmonic, at Γ and transverse, with each degenerate set given once. Stability away from Γ wasn't calculated.", "The static permittivity is for a cell that keeps its shape, so it leaves out any part from a piezoelectric strain.", "The values leave out spin–orbit coupling.", "The remaining notes are on the crystal's structure and ground state.", "The gap in r²SCAN is typically 20 to 30% too narrow, by our tests."], "caution": "Some of these results are doubtful; see the notes after them.", "values": {"static_permittivity": 12.5, "electronic_permittivity": 3.85, "ionic_permittivity": 8.67, "refractive_index": 1.96, "principal_refractive_indices": [1.917, 1.981, 1.988], "birefringence": 0.071, "reflectance_below_the_gap": 0.105, "electronic_polarisability_Å3_per_formula_unit": 13.2, "static_permittivity_tensor": [[12.7, 0, 0], [0, 11.2, 0], [0, 0, 13.6]], "electronic_permittivity_tensor": [[3.95, 0, 0], [0, 3.92, 0], [0, 0, 3.67]], "born_charges_e": [{"site": "Ca1", "mean": 2.45, "tensor": [[2.35, 0, 0], [0, 2.43, 0.26], [0, 0.25, 2.56]]}, {"site": "Ca2", "mean": 2.42, "tensor": [[2.36, 0, 0], [0, 2.48, 0.1], [0, 0.12, 2.43]]}, {"site": "Zn", "mean": 2.04, "tensor": [[1.95, 0, 0], [0, 2.24, -0.01], [0, -0.02, 1.94]]}, {"site": "Sn", "mean": 3.85, "tensor": [[4.59, 0, 0], [0, 3.93, -0.01], [0, -0.08, 3.04]]}, {"site": "O1", "mean": -2.07, "tensor": [[-2.11, 0, 0], [0, -2.42, 0.11], [0, 0.18, -1.68]]}, {"site": "O2", "mean": -2.16, "tensor": [[-2.56, 0, 0], [0, -1.77, 0.04], [0, 0.04, -2.14]]}, {"site": "O3", "mean": -2.25, "tensor": [[-2.65, 0, 0], [0, -1.96, 0.18], [0, 0.06, -2.16]]}, {"site": "O4", "mean": -2.1, "tensor": [[-1.74, 0, 0], [0, -2.69, 0.03], [0, -0.11, -1.86]]}, {"site": "O5", "mean": -2.19, "tensor": [[-2.19, 0, 0], [0, -2.24, -0.03], [0, 0, -2.13]]}], "infrared_active_frequencies_cm-1": [42, 91, 109, 124, 129, 137, 147, 153, 156, 165, 170, 202, 218, 240, 245, 248, 286, 290, 322, 330, 337, 350, 351, 352, 374, 386, 387, 391, 400, 408, 450, 471, 486, 488, 510, 538, 544, 569, 573, 573, 659, 664], "permittivity_that_each_adds": [0.1, 0.17, 0.03, 0.31, 0.08, 0.03, 0.05, 0.02, 0.05, 0.11, 0.03, 1.27, 0.03, 0.07, 0.5, 1.12, 0.0, 0.13, 0.3, 0.27, 0.01, 0.76, 0.11, 0.7, 0.35, 0.07, 0.55, 0.58, 0.51, 0.02, 0.01, 0.0, 0.05, 0.01, 0.04, 0.01, 0.01, 0.06, 0.0, 0.11, 0.03, 0.0], "other_optical_frequencies_cm-1": [59, 102, 129, 163, 252, 342, 353, 405, 510], "highest_polar_longitudinal_frequency_cm-1": 694}, "structure": {"cell": {"a": 3.209, "b": 13.548, "c": 10.451}, "sites": [["Ca", "4a", 0, 0.1138, 0], ["Ca", "4a", 0, 0.1216, 0.4506], ["Zn", "4a", 0, 0.4904, 0.2413], ["Sn", "4a", 0, 0.228, 0.7044], ["O", "4a", 0, 0.0773, 0.681], ["O", "4a", 0, 0.2747, 0.3356], ["O", "4a", 0, 0.2796, 0.0681], ["O", "4a", 0, 0.3748, 0.6699], ["O", "4a", 0, 0.4977, 0.9277]], "relaxed_in": "r²SCAN", "starting_structure": "a calculated one from the Alexandria database"}, "ground_state": {"method": "r²SCAN", "program": "dft", "energy_above_hull_meV_per_atom": 79, "magnetic_order": "none"}, "notes_on_the_results": {"notes": ["Of the 8.67 that the ions add to the mean permittivity, 1.27 comes from the vibration at 202 cm⁻¹ (kinetic energy 61% Ca and 27% O), 1.12 from that at 248 cm⁻¹ (83% O and 13% Ca) and 0.76 from that at 350 cm⁻¹ (83% O and 17% Ca). The lowest vibration that adds 0.1 or more is at 42 cm⁻¹ (44% Ca, 27% Sn and 26% O), and adds 0.10. The polar vibrations' mean frequency, weighted by what each adds and taken over inverse squares, is 203 cm⁻¹.", "The lowest optical vibration's kinetic energy is 44% Ca, 27% Sn and 26% O, and the highest one's 97% O.", "The stiffness against its softest strain is too small, or too uncertain, to tell whether the structure is mechanically stable."]}, "run_times": {"this_property": ["r²SCAN DFPT Γ-point phonons, permittivity and Born charges with their ground state (18 atoms, 80 k-points, further k-points of its own for the field's response): 1.7 min on 16 vCPUs (Intel Xeon)."]}}